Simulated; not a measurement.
{"formula": "YIrIn", "space_group": "P-62m", "property": "optical response and colour of a metal", "method": {"name": "r²SCAN", "program": "dft", "known_error": "In our tests on 21 metals, its reflectance near 633 nm missed the measured one by 4 percentage points in the median, but by 19 to 28 in copper, TiN and AuAl₂, and in an earlier test by 38 in VN."}, "notes": ["The spectrum is that of independent particles, without local fields or spin–orbit coupling. The free electrons' damping isn't calculated, but taken as 0.1 eV. The transitions between bands are smeared by 0.1 eV, and their lifetimes, which would smooth peaks and dips, are left out.", "A reflectance is a flat surface's at normal incidence, and the colour is that of its mirror reflection in daylight. They and ε are means over polarisations. The film is free-standing and has that mean ε, and the sunlight is AM1.5G. The sphere is far smaller than the wavelength, and a value for a range is a mean over photon energy. The dip is the lowest clear local minimum from 390 to 750 nm, and its place is only rough.", "The lowest plasmon is taken as the first energy at which ε₁ rises through zero with an ε₂ under 2, or under 5 if that zero is sharp. The strongest peak of energy loss can lie far higher. Over 8 eV ε₁ often grazes zero, so the plasmon can be many eV wide, and another zero could have counted. Its energy hasn't been tested against measurement."], "caution": "The crystal's structure or ground state is in some doubt; see the notes after the results.", "structure": {"cell": {"a": 7.461, "c": 3.966}, "sites": [["Y", "3f", 0.4065, 0, 0], ["Ir", "1a", 0, 0, 0], ["Ir", "2d", "1/3", "2/3", 0.5], ["In", "3g", 0.7446, 0, 0.5]], "relaxed_in": "r²SCAN", "starting_structure": "a calculated one from the Alexandria database"}, "values": {"unscreened_plasma_energy_of_free_electrons_eV": 3.24, "least_unscreened_plasma_energy_over_polarisations_eV": 2.63, "polarisation_of_plasmon_and_onset": "along c", "lowest_plasmon_eV": 13.63, "interband_onset_eV": null, "reflectance_percent": {"450 nm": 52, "550 nm": 45, "633 nm": 48, "650 nm": 51}, "permittivity_at_633_nm": {"ε1": -0.83, "ε2": 13}, "dip_in_reflectance": {"wavelength_nm": 540, "reflectance_percent": 45}, "interband_ε2": {"0.5 eV": 71, "0.75 eV": 69, "1 eV": 33, "1.25 eV": 28, "1.5 eV": 25, "2 eV": 13, "3 eV": 17, "5 eV": 8.9}, "plasmonic_quality_−ε1/ε2_at_633_nm": 0.06, "colour_CIELAB": {"L*": 73, "a*": 3, "b*": -6, "C*": 7}, "sunlight_absorbed_by_an_opaque_piece_percent": 42, "daylight_through_a_10_nm_film_percent": 30, "width_of_hyperbolic_range_eV": 0.0, "absorption_of_a_small_sphere_in_water_um2_per_um3": {"400 to 700 nm": 15, "700 to 1350 nm": 5.6}, "mean_interband_ε2_from_800_to_2500_nm": 44}, "ground_state": {"method": "r²SCAN", "program": "dft", "energy_above_hull_meV_per_atom": 6, "magnetic_order": "none"}, "notes_on_the_results": {"notes": ["The free electrons' plasma energy is 3.24 eV (2.6 across c and 4.2 along c). The plasmon is given for light polarised along c, where the crystal conducts best. That polarisation's ε₁ first rises through zero at 1.17 eV, but with an ε₂ of 18 that is too damped to count as a plasmon. The lowest zero that is sharp, or has little loss, is the plasmon at 13.63 eV.", "Up to 8 eV, the mean ε₂ of the transitions between bands has local peaks of 19 at 2.8 eV and 10 at 4.5 eV. For light polarised along c, the ε₂ of the transitions between bands is already over 1 at 0.3 eV, the lowest energy that is looked at, so no onset is given. A clear window, in which it stays under 1 just above the plasmon, is looked for only where the plasmon lies under 5 eV.", "Between 0.5 and 5 eV, a small sphere of it in water absorbs with its most prominent peak at 4.08 eV, where its cross-section for each volume is 48 μm² per μm³ and ε is −0.54 + 8.0i for the polarisation that absorbs most. By 5 eV that cross-section has risen further, to 58. The sphere's plasmon needs ε₁ near −3.5 and a small ε₂.", "From 0.37 eV to 0.67 eV, ε₁ is negative for one polarisation and positive for another, and that is the widest of several such stretches. But to count as hyperbolic it has to be larger in size than ε₂ in both, and no such range is 0.05 eV wide. Within that stretch it comes nearest at 0.50 eV, where ε is 12 + 92i across c and −41 + 55i along c.", "The remaining notes are on the crystal's structure and ground state.", "The crystal lies 6 meV per atom above another structure of this formula, one built by analogy with a form of YIrGa, in space group Pnma."]}, "run_times": {"this_property": ["r²SCAN single point with independent-particle optics (9 atoms, 396 k-points, 148 bands, k·p interpolation between the k-points): 1.7 min on 4 vCPUs (AMD EPYC)."]}}